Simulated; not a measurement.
{"formula": "YScPtAu", "space_group": "F-43m", "property": "plasma frequency and Fermi velocity", "method": {"name": "r²SCAN", "program": "The DFT code and BoltzTraP2 26.3.1", "known_error": "In our tests on 28 metals, its plasma frequencies missed the measured ones by 13% in the median and were mostly too high, most of all in the magnets Fe and FeSn, at 1.7 and 2.6 times the measured."}, "notes": ["BoltzTraP2 interpolated the bands from 104 irreducible k-points. The sums over the Fermi surface are at 300 K, without spin–orbit coupling. The plasma frequency is Drude's, unscreened. All electrons are taken to have one mean free path λ, which isn't calculated. Correlations that make electrons heavier are left out."], "structure": {"cell": {"a": 6.879}, "sites": [["Y", "4a", 0, 0, 0], ["Sc", "4b", 0.5, 0.5, 0.5], ["Pt", "4c", 0.25, 0.25, 0.25], ["Au", "4d", 0.75, 0.75, 0.75]], "relaxed_in": "r²SCAN", "starting_structure": "a calculated one from the Alexandria database"}, "values": {"plasma_frequency_eV": 5.94, "rms_fermi_velocity_1e5_m_per_s": 6.44, "resistivity_times_mean_free_path_1e-16_ohm_m2": 9.32}, "ground_state": {"method": "r²SCAN", "program": "dft", "energy_above_hull_meV_per_atom": 92, "magnetic_order": "none"}, "notes_on_the_results": {"notes": ["On their own k-mesh, these sums have 0.66 states per eV and atom at the Fermi level."]}, "run_times": {"this_property": ["r²SCAN single point with band energies, 3 runs (4 atoms, 8×8×8 k-mesh): from 10 s (bands at 45 k-points) to 66 s (bands at 320 k-points) on 4 vCPUs (Intel Xeon), summing to 87 s.", "BoltzTraP2, band interpolation and Boltzmann transport, 2 runs (4 atoms, 4 bands): 12 s (45 irreducible k-points) and 16 s (104 irreducible k-points) on 4 vCPUs (AMD EPYC).", "Together these used 7.7 vCPU-minutes."]}}